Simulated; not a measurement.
{"formula": "YS", "space_group": "Fm-3m", "property": "sound speeds, the Debye temperature, and rough estimates of the thermal conductivity", "method": {"name": "Christoffel's equation for sound, starting from the crystal as relaxed in revPBE", "program": "dft", "run_in": "revPBE", "by_quantity": ["Debye temperature, longitudinal speed of sound, transverse speed of sound: revPBE, from the elastic constants"], "in_general": "The elastic constants, from strained cells in the ground state's own method, give the speeds and the Debye temperature. Cahill's model gives the conductivity of a glass, and Slack's formula a rough one for the crystal, with no scattering calculated and the anharmonicity guessed from Poisson's ratio. In our test on 51 measured crystals, with r²SCAN's elastic constants, Slack's was typically off by a factor of 2.6, either way. The ground state's own program gives the stresses. Our own scripts fit the elastic constants to them, and apply the published formulas."}, "structure": {"cell": {"a": 5.562}, "sites": [["Y", "4a", 0, 0, 0], ["S", "4b", 0.5, 0.5, 0.5]], "relaxed_in": "revPBE", "starting_structure": "a measured one from the Crystallography Open Database"}, "values": {"longitudinal_sound_speed_of_a_polycrystal_in_km/s": 5.56, "shear_sound_speed_of_a_polycrystal_in_km/s": 2.97, "Debye_mean_of_the_sound_speeds_in_km/s": 3.14, "highest_sound_speed_in_any_direction_in_km/s": 6.77, "lowest_sound_speed_in_any_direction_in_km/s": 2.18, "acoustic_impedance_of_a_polycrystal_in_MRayl": 26.0, "Debye_temperature_from_the_elastic_constants_in_K": 336, "least_lattice_thermal_conductivity_at_300_K_by_Cahill's_model_in_W/(m_K)": 0.75, "lattice_thermal_conductivity_at_300_K_by_Slack's_formula_in_W/(m_K)": null}, "notes_on_the_results": {"notes": ["Sound, from the elastic constants by the DFT code's revPBE: in a polycrystal 5.56 km/s lengthwise and 2.97 in shear, from a bulk modulus of 89.4 GPa, a shear modulus of 41.3 GPa and a density of 4.67 g/cm³. Its acoustic impedance is 26.0 MRayl.", "The three waves' speeds in km/s are 6.77, 2.18 and 2.18 along a. Over all directions they range from 2.18 to 6.77.", "Debye temperature: 336 K, from a mean speed of 3.14 km/s, which is over the single crystal's directions and weights the slowest waves most.", "Cahill's model gives 0.75 W/(m K) at 300 K for the conductivity that its lattice would have as a glass, which is roughly the least that it could have.", "In revPBE it is a metal, whose electrons carry and scatter heat, so Slack's estimate is left out."]}, "run_times": {"this_calculation": ["revPBE relaxation in a fixed cell for the elastic constants, 2 runs (2 atoms, 21×21×21 k-mesh, 1 step): 8 to 9 s each on 16 vCPUs."]}}